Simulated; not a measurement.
{"formula": "Cs2LiInP2", "space_group": "Ibam", "property": "electric field gradients and quadrupole couplings", "method": {"name": "r²SCAN+rVV10", "program": "dft", "known_error": "In our tests on 74 crystals, 83 quadrupole couplings of various elements lay typically 10% from the measured ones, and within 25% four times in five, though small ones can be far off."}, "notes": ["The gradients are for atoms at rest. Vzz is the tensor's principal value of largest size. A coupling is the size of eQVzz/h, for the isotope's tabulated quadrupole moment Q (Stone, IAEA, INDC(NDS)-0833, 2021).", "Spin–orbit coupling is left out, which can move the gradients at and beside In. In our tests it moved some heavy elements' by next to nothing, and Bi's in Bi₂Se₃ by over half.", "The remaining notes are on the crystal's structure and ground state.", "The gap in r²SCAN+rVV10 is typically 20 to 30% too narrow, by our tests."], "caution": "Some of these results are doubtful; see the notes after them.", "values": {"sites": {"Cs": {"Vzz_1e21_V_per_m2": -1.94, "asymmetry": 0.91, "isotope": "133Cs", "quadrupole_coupling_size_MHz": 0.161, "highest_NQR_line_MHz": 0.031}, "Li": {"Vzz_1e21_V_per_m2": 0.104, "asymmetry": 0.63, "isotope": "7Li", "quadrupole_coupling_size_MHz": 0.1, "highest_NQR_line_MHz": 0.053}, "In": {"Vzz_1e21_V_per_m2": -1.77, "asymmetry": 0.11, "Vzz_axis": "along a", "isotope": "115In", "quadrupole_coupling_size_MHz": 33.1, "highest_NQR_line_MHz": 5.51}, "P": {"Vzz_1e21_V_per_m2": -5.15, "asymmetry": 0.05}}}, "structure": {"cell": {"a": 6.434, "b": 16.473, "c": 6.501}, "sites": [["Cs", "8j", 0.2307, 0.1764, 0], ["Li", "4a", 0, 0, 0.25], ["In", "4b", 0.5, 0, 0.25], ["P", "8j", 0.2355, 0.4152, 0]], "relaxed_in": "r²SCAN+rVV10", "starting_structure": "a calculated one, made by putting other elements into a structure from the Materials Project or the Crystallography Open Database and relaxing it with the learned potential PET-OMat"}, "ground_state": {"method": "r²SCAN+rVV10", "program": "dft", "energy_above_hull_meV_per_atom": 0, "magnetic_order": "none"}, "notes_on_the_results": {"notes": ["By Löwdin's projections, In's p orbital along the axis of Vzz holds 0.65 electrons, and the two across it 0.57 each on average. These counts move charge from anions to cations, so they compare only between sites with like neighbours, and to about 0.03 electron. In our tests an imbalance of under 0.2 electron followed the gradient poorly.", "Where the asymmetry is near 1, Vzz's sign and axis say little.", "The remaining notes are on the crystal's structure and ground state.", "The crystal's strongest bonds, judged by their lengths, formed layers before its relaxation, and now form a three-dimensional network."]}, "run_times": {"this_property": ["r²SCAN+rVV10 single point with electric field gradients (12 atoms, 120 k-points): 26 s on 4 vCPUs (Intel Xeon).", "r²SCAN+rVV10 single point (12 atoms, 120 k-points): 34 s on 4 vCPUs (Intel Xeon).", "Together these used 4.0 vCPU-minutes."]}}